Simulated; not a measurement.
{"formula": "Mn2FeNiN", "space_group": "P4/mmm", "property": "magnetic ground state among collinear orders", "method": {"name": "r²SCAN", "program": "dft", "known_error": "On metals of V to Ni other than oxides and halides in our tests, it told rightly whether a magnet has a net moment or is an antiferromagnet in 82 of 96, made strong magnets' net moments 14% too large on average, and gave moments to 13 of 22 that have no magnetic order. Its competing phases and elements may have used any of our builds. Put on one zero, their energies agreed within 0.13 meV per atom in nine of ten, but about one magnetic run in fifty ended in another state."}, "notes": ["The moments are spins alone, and a site's is that within a sphere whose radius is about 0.4 of its atom's shortest bond.", "Moments that are too large can reverse the polarisation's sign, as they do in iron.", "In our tests r²SCAN made most magnetic metals' net moments too large, a few by over half. A weak moment can be several times too large, and even a large one may not be real.", "r²SCAN's large moments on Mn made several metals' volumes over 5% too large in our tests."], "caution": "Some of these results are doubtful; see the notes after them.", "values": {"magnetic_order": "ferromagnetic", "kind_of_order_is_decided_in_this_method": true, "net_moment_μB_per_formula_unit": 10.58, "magnetisation_T": 2.13, "site_moments_μB": {"Mn": 3.13, "Fe": 2.71, "Ni": 0.8}, "spin_polarisation_at_fermi_level_percent": -34, "list_of_orders": [{"order": "parallel spins", "energy_meV_per_magnetic_atom": 0}, {"order": "spins opposed in half of the Fe–Mn pairs at 2.72 Å, none of the Fe–Fe pairs at 3.80 Å and none of the bridged Mn–Mn pairs at 3.90 Å", "energy_meV_per_magnetic_atom": 47}, {"order": "spins opposed in 3/4 of the Fe–Mn pairs at 2.72 Å, none of the Fe–Fe pairs at 3.80 Å and half of the bridged Mn–Mn pairs at 3.90 Å", "energy_meV_per_magnetic_atom": 68}, {"order": "Fe opposed to Mn (spins opposed in all of the Fe–Mn pairs at 2.72 Å, none of the Fe–Fe pairs at 3.80 Å and none of the bridged Mn–Mn pairs at 3.90 Å) (2.1 μB on Fe)", "energy_meV_per_magnetic_atom": 82}, {"order": "spins opposed in half of the Fe–Mn pairs at 2.72 Å, all of the Fe–Fe pairs at 3.80 Å and all of the bridged Mn–Mn pairs at 3.90 Å", "energy_meV_per_magnetic_atom": 159}]}, "structure": {"cell": {"a": 3.904, "c": 3.796}, "sites": [["Mn", "2e", 0, 0.5, 0.5], ["Fe", "1a", 0, 0, 0], ["Ni", "1c", 0.5, 0.5, 0], ["N", "1b", 0, 0, 0.5]], "relaxed_in": "r²SCAN", "starting_structure": "a calculated one from the Alexandria database"}, "ground_state": {"method": "r²SCAN", "program": "dft", "energy_above_hull_meV_per_atom": 113}, "notes_on_the_results": {"notes": ["By their coarse meshes of k-points, the list's energies can be several meV off.", "The polarisation is averaged over about 0.1 eV, and is negative since it favours the minority spin.", "The pairs that N bridges at over 140° are Fe–N–Fe at 3.80 Å (180°); and Mn–N–Mn at 3.90 Å (180°).", "This is the lowest state found from ten collinear starts. The list's distances and energies, per Mn or Fe or Ni atom, are from rougher runs with fewer k-points, on the structure relaxed from parallel spins. With the two compared states relaxed and with the full k-points, the best other state lies 45 meV per Mn or Fe or Ni atom higher. The list leaves out further states, from +78 up."]}}